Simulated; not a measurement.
{"formula": "C5H5Cs", "space_group": "Pnma", "property": "Seebeck coefficient against doping and temperature", "of": {"carriers": "electrons"}, "method": {"name": "Boltzmann equation at a constant relaxation time, on HSE06's bands with spin–orbit coupling, as our own script fitted them to its levels and r²SCAN's", "program": "The DFT code and BoltzTraP2 26.3.1", "known_error": "In our only tests with gaps over 1 eV in r²SCAN, on three oxides and TiCoSb, whose gaps reach 2.2 eV, it fell short of all 14 measured coefficients, typically by a third. Our checks add no k-points between the lines that a note describes, so a value can occasionally be off by several times what they show, above all where many bands cross near an edge, as in a supercell."}, "notes": ["Each mass is that of one parabolic band with as many electrons and the same conductivity or Seebeck coefficient.", "The values without an axis are for grains of all orientations side by side.", "While one sign of carrier conducts, the coefficient depends on how the relaxation time changes with energy, and not on its length. The second set of values has scattering in proportion to the density of states, which in doped crystals missed measurements by more, nearly always falling short, and sometimes had the wrong sign.", "The highest power factor is sought among the dopings of 10¹⁷ to 10²¹ per cm³ that give the coefficient the carriers' own sign, and leave the Fermi level within 0.5 eV of the gap.", "Doping only moves the Fermi level in the static crystal's bands, which is crude at 10²¹ per cm³. Phonon drag and polarons are left out, and whether the crystal can be so doped or so heated isn't calculated.", "The remaining notes are on the crystal's structure and ground state.", "The gap in r²SCAN+rVV10 is typically 20 to 30% too narrow, by our tests."], "values": {"net_doping_per_cm3": [1e+18, 1e+19, 1e+20, 1e+21], "seebeck_coefficient_microvolt_per_K": {"300 K": [-600, -402, -210, -67], "600 K": [-688, -490, -294, -121], "900 K": [-738, -539, -342, -156]}, "seebeck_coefficient_with_scattering_by_density_of_states_microvolt_per_K": {"300 K": [-556, -359, -173, -29], "600 K": [-635, -437, -242, -70], "900 K": [-682, -484, -287, -105]}, "seebeck_coefficient_by_axis_microvolt_per_K": {"a": {"300 K": [-592, -394, -203, -56], "600 K": [-674, -476, -280, -106], "900 K": [-721, -523, -326, -140]}, "b": {"300 K": [-597, -399, -208, -69], "600 K": [-685, -487, -292, -117], "900 K": [-733, -534, -337, -149]}, "c": {"300 K": [-622, -424, -228, -80], "600 K": [-713, -514, -318, -142], "900 K": [-764, -566, -368, -179]}}, "conductivity_over_relaxation_time_1e18_per_ohm_m_s": {"300 K": [0.022, 0.22, 2.2, 22], "600 K": [0.022, 0.22, 2.2, 21], "900 K": [0.021, 0.21, 2.1, 19]}, "conductivity_over_relaxation_time_by_axis_1e18_per_ohm_m_s": {"a": {"300 K": [0.03, 0.3, 3.0, 26], "600 K": [0.028, 0.28, 2.8, 24], "900 K": [0.024, 0.24, 2.4, 21]}, "b": {"300 K": [0.021, 0.21, 2.1, 21], "600 K": [0.021, 0.21, 2.1, 20], "900 K": [0.019, 0.19, 1.9, 18]}, "c": {"300 K": [0.014, 0.14, 1.5, 20], "600 K": [0.017, 0.17, 1.8, 20], "900 K": [0.018, 0.18, 1.9, 19]}}, "fermi_level_above_the_conduction_band_bottom_eV": {"300 K": [-0.11, -0.05, 0.02, 0.16], "600 K": [-0.28, -0.16, -0.03, 0.14], "900 K": [-0.47, -0.29, -0.11, 0.11]}, "conductivity_mass_in_electron_masses": {"300 K": [1.3, 1.3, 1.3, 1.3], "600 K": [1.3, 1.3, 1.3, 1.3], "900 K": [1.4, 1.4, 1.4, 1.5]}, "seebeck_mass_in_electron_masses": {"300 K": [2.3, 2.3, 2.3, 2.3], "600 K": [2.3, 2.3, 2.3, 2.3], "900 K": [2.2, 2.2, 2.2, 2.1]}, "highest_power_factor_over_relaxation_time_1e10_W_per_m_K2_s": {"300 K": 11, "600 K": 31, "900 K": 47}, "doping_at_that_power_factor_per_cm3": {"300 K": 3e+20, "600 K": 8e+20, "900 K": 9e+20}, "seebeck_coefficient_at_that_power_factor_microvolt_per_K": {"300 K": -130, "600 K": -138, "900 K": -162}, "gap_of_these_bands_eV": 5.04}, "structure": {"cell": {"a": 11.371, "b": 8.57, "c": 5.498}, "sites": [["Cs", "4c", 0.138, 0.25, 0.0188], ["C", "4c", 0.4265, 0.25, 0.0635], ["C", "8d", 0.1026, 0.6165, 0.7011], ["C", "8d", 0.1498, 0.6675, 0.9252], ["H", "4c", 0.4588, 0.25, 0.8786], ["H", "8d", 0.0904, 0.4975, 0.6394], ["H", "8d", 0.1796, 0.5954, 0.075]], "relaxed_in": "r²SCAN+rVV10", "starting_structure": "a measured one from the Crystallography Open Database"}, "ground_state": {"method": "r²SCAN+rVV10", "program": "dft", "energy_above_hull_meV_per_atom": 49, "magnetic_order": "none"}, "notes_on_the_results": {"notes": ["The bands are r²SCAN's, corrected by a fit to HSE06's own levels at 48 k-points. Near the edges the fit misses a point that is left out of it by about 9 meV, on average.", "The bands have a gap of 5.04 eV, against a gap of 4.36 eV in r²SCAN with spin–orbit coupling.", "Within 0.3 eV of their bottom, the conduction bands have minima at Γ (one valley, shared by 2 bands), at Γ (one valley, 0.13 eV higher) and at Γ (one valley, 0.23 eV higher).", "The sums count the calculated bands' states within 1.2 eV of the band edges, with BoltzTraP2's limit on the Fermi function's argument (fd._FD_XMAX) set to 60. For the second set, our script finds the mean squared velocity at each energy in bins of 0.005 meV, on up to eight randomly shifted k-meshes.", "BoltzTraP2 interpolated the bands from 338 k-points that symmetry leaves distinct, and misses further points near the edges by about 1 meV. The crystal's lattice planes lie up to 11.4 Å apart, so each k-point near a band edge was put on a line of 12 across the zone, at right angles to those planes. As a check, the sums were repeated with lines of half as many, and with a Fourier series that is smoother from one line to the next, each time with other random shifts. That changes the given tables of Seebeck coefficients and conductivities by 4% or less, with a coefficient's size taken as at least 86 μV/K and at most 500.", "The remaining notes are on the crystal's structure and ground state.", "Its volume ends 7% smaller than in the measured structure from which it began. The calculation leaves out thermal and zero-point expansion."]}, "run_times": {"this_property": ["r²SCAN single point (44 atoms, 24 k-points): 18 s on 4 vCPUs (AMD EPYC).", "r²SCAN single point (44 atoms, 90 k-points): 9 s on 16 vCPUs (AMD EPYC).", "r²SCAN single point with band energies, 3 runs (44 atoms, 24 k-points): from 11 s (bands at 43 k-points) to 17 s (bands at 20 k-points) on 16 vCPUs (AMD EPYC), summing to 39 s.", "r²SCAN+SOC single point with band energies, 7 runs (44 atoms, 24 k-points): from 16 s (bands at 6 k-points) to 51 s (bands at 53 k-points) on 16 vCPUs (AMD EPYC), summing to 3.5 min.", "Gaussian-process model of a hybrid's correction to the bands, 4 runs: 1 to 3 s each on 4 vCPUs (Intel Xeon), summing to 8 s.", "HSE06+SOC single point with band energies, 4 runs (44 atoms, 12 k-points, light settings): from 54 s (bands at 9 k-points) to 1.9 min (bands at 12 k-points) on 32 vCPUs (AMD EPYC), summing to 5.9 min.", "r²SCAN+SOC single point with band energies, 3 runs (44 atoms, 24 k-points): from 1.7 min to 6.2 min (both of those: bands at 74 k-points) on 16 vCPUs (Intel Xeon), summing to 9.7 min.", "BoltzTraP2, band interpolation and Boltzmann transport, 3 runs (44 atoms, 20 bands): from 22 s to 29 s (both of those: 338 irreducible k-points) on 4 vCPUs (AMD EPYC), summing to 74 s.", "BoltzTraP2, band interpolation and search for valleys (44 atoms, 20 bands, 123 irreducible k-points): 4 s on 4 vCPUs (AMD EPYC).", "Together these used 7.0 vCPU-hours."]}}